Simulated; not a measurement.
{"formula": "Na2PbTeSe", "space_group": "Cmcm", "property": "orbital make-up of the electronic states", "method": {"name": "r²SCAN+rVV10, with Löwdin's projections of the states", "program": "our DFT code", "known_error": "In our tests on 61 crystals, our DFT code and VASP agreed within 0.05 eV on a centre and 1 point on a share nine times in ten, but another choice of orbitals often changes a share by 10 to 60% of itself, and typically moves a centre by 0.1 eV, or by 0.3 for an early metal's d and 0.7 for a metal's p."}, "notes": ["Our DFT code projects the states on free atoms' orbitals, made orthogonal by Löwdin's method, and our own script averages over energy, so counts and shares are approximate.", "A shell's centre is the mean energy of the middle 80% of its filled states, over all its element's atoms, and its marks are the means around their 10% and 90% points. Its count includes its share of the bonds, so a formally empty shell has one too.", "Energies are from the valence-band top, and states are counted down to −17 eV. A shell may have gaps between its marks, so its centre is a mean and needn't be a level. Weight in a distant band can pull a mark far out, and the centre too.", "The shares of the highest filled and the lowest empty state are means over any states that are degenerate with them. Those within 0.3 eV can differ, since a flatter band nearby can outweigh that state.", "The rest of the states lies in shells that aren't named, such as most elements' outer s, or in no orbital, as between the atoms. Most metals' empty p shells aren't projected on, so their neighbours' counts and shares take in part of that weight.", "These states are calculated without spin–orbit coupling, which would split Pb 6p, Se 4p and Te 5p, and could mix or swap the make-up of the band edges.", "The remaining notes are on the crystal's structure and ground state.", "Without spin–orbit coupling, the gap in r²SCAN+rVV10 of a compound of Pb, Bi or Po can be far wider than the real one, as it is in PbTe and Bi₂Te₃.", "With spin–orbit coupling a gap in r²SCAN+rVV10 is usually too narrow, so it needn't be nearer the real one than the gap without."], "structure": {"cell": {"a": 4.58, "b": 16.683, "c": 8.4}, "sites": [["Na", "8f", 0, 0.1678, 0.0144], ["Pb", "4c", 0, 0.5174, 0.25], ["Te", "4c", 0, 0.7014, 0.25], ["Se", "4a", 0, 0, 0]], "relaxed_in": "r²SCAN+rVV10", "starting_structure": "a calculated one from the Alexandria database"}, "values": {"filled_shells": {"Pb 6s": {"electrons_per_atom": 1.9, "centre_eV": -7.75, "lower_mark_eV": -9.8, "upper_mark_eV": -3.0}, "Pb 6p": {"electrons_per_atom": 1.7, "centre_eV": null, "lower_mark_eV": null, "upper_mark_eV": -1.5}, "Te 5s": {"electrons_per_atom": 1.8, "centre_eV": -10.64, "lower_mark_eV": -10.7, "upper_mark_eV": -9.3}, "Te 5p": {"electrons_per_atom": 5.1, "centre_eV": -1.92, "lower_mark_eV": -3.0, "upper_mark_eV": -1.1}, "Se 4p": {"electrons_per_atom": 4.8, "centre_eV": -2.1, "lower_mark_eV": -4.0, "upper_mark_eV": -0.9}}, "shares_within_0.3_eV_of_the_valence_band_top_percent": {"Se 4p": 64, "Pb 6s": 20, "Te 5p": 9, "Pb 6p": 6, "the rest": 2}, "shares_within_0.3_eV_of_the_conduction_band_bottom_percent": {"Pb 6p": 70, "Te 5p": 5, "Se 4p": 3, "Pb 6s": 1, "Te 5s": 1, "the rest": 20}, "shares_of_the_highest_filled_state_percent": {"Se 4p": 69, "Pb 6s": 21, "Te 5p": 8, "the rest": 2}, "shares_of_the_lowest_empty_state_percent": {"Pb 6p": 83, "Te 5p": 2, "the rest": 15}}, "ground_state": {"method": "r²SCAN+rVV10", "program": "our DFT code", "energy_above_hull_meV_per_atom": 78, "magnetic_order": "none"}, "notes_on_the_results": {"notes": ["Part of Pb 6p lies far down, among the s bands, which pull its lower mark down to −10.0 eV, and can pull its centre too, which comes out at −3.23 eV, so neither is given as a value."]}, "run_times": {"this_property": ["Our DFT code, r²SCAN+rVV10 single point with density of states (10 atoms, 196 k-points, 1,183-point k-mesh for the density of states): 59 s on 16 vCPUs (Intel Xeon)."]}}